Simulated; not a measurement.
{"formula": "Cd3BeSe4", "space_group": "P-43m", "property": "surface energy and band edges", "of": {"face": "(2 1 0)", "termination": "half a plane of Cd, with Se at 0.45 Å beneath it as cut"}, "method": {"name": "r²SCAN+rVV10 on a slab, with HSE06 for the band edges that are marked so", "program": "dft", "known_error": "In our tests on ten faces, ionisation energies were on average 0.4 eV off in HSE06 and 0.8 in r²SCAN, and up to 1.1 and 1.7 too low (MgO), and seven faces' affinities 0.3 and 0.4 eV off on average, and up to 0.9 and 1.2; the surface energy is untested."}, "notes": ["The band edges are the crystal's own, and leave out the face's states in the gap.", "The cut leaves half of one plane on each side, and a face that ends in a whole plane can have very different values.", "The cut breaks 7.8 Cd–Se (2.64 Å) and 2.6 Be–Se (2.27 Å) bonds per nm², for the two new faces together.", "The slab is bare and stoichiometric. A learned potential (PET-OMat) chose its cut and starting positions, from which r²SCAN+rVV10 relaxed it, with its middle held. A reconstruction may have been missed.", "The remaining notes are on the crystal's structure and ground state.", "The gap in r²SCAN+rVV10 is typically 20 to 30% too narrow, by our tests."], "caution": "Some of these results are doubtful; see the notes after them.", "structure": {"cell": {"a": 5.855}, "sites": [["Cd", "3c", 0, 0.5, 0.5], ["Be", "1a", 0, 0, 0], ["Se", "4e", 0.2238, 0.2238, 0.2238]], "relaxed_in": "r²SCAN+rVV10", "starting_structure": "a calculated one from the Alexandria database", "slab": {"atoms": 96, "thickness_A": 15.7, "surface_cell": {"a": 11.71, "b": 13.09, "gamma": 90.0}}}, "values": {"surface_energy_J_per_m2": 0.76, "ionisation_energy_eV": 6.08, "electron_affinity_eV": 4.45, "ionisation_energy_hse06_eV": 6.33, "electron_affinity_hse06_eV": 4.21, "gap_at_face_eV": 0.81, "filled_surface_states_above_valence_top_eV": 0.82, "tensile_surface_stress_averaged_over_directions_N_per_m": 0.1, "outer_atoms_move_out_from_slab_middle_A": {"Cd": {"least": -1.16, "greatest": -0.73}}}, "ground_state": {"method": "r²SCAN+rVV10", "program": "dft", "energy_above_hull_meV_per_atom": 37, "magnetic_order": "none"}, "notes_on_the_results": {"notes": ["Relaxing moves Cd atoms by up to 1.4 Å, so the values are of a face that has rearranged, and may no longer end as it was cut.", "Another cut of this face gives 0.72 J/m², as the mean of its two sides."]}, "run_times": {"this_property": ["The learned potential PET-OMat, first guess at the structure, which DFT may not use (8 atoms): 10 s on 4 vCPUs (AMD EPYC).", "The learned potential PET-OMat, screening and relaxations of candidate slabs, 3 runs (at most 128 atoms): from 57 s (1 face) to 4.1 min (9 faces) on 16 vCPUs (AMD EPYC), summing to 6.4 min.", "r²SCAN+rVV10 single point, 12 runs (cell with vacuum): from 11 s (32 atoms, 16 k-points) to 2.9 min (48 atoms, 50 k-points) on 16 vCPUs (AMD EPYC), summing to 9.6 min.", "r²SCAN+rVV10 single point, 9 runs: from 8 s (8 atoms, 72 k-points) to 51 s (8 atoms, 1,250 k-points) on 4 vCPUs (AMD EPYC), summing to 3.2 min.", "r²SCAN+rVV10 relaxation in a fixed cell, 8 runs (cell with vacuum): from 14 s (24 atoms, 9 k-points, 5 steps) to 2.8 min (96 atoms, 4 k-points, 7 steps) on 16 vCPUs (AMD EPYC), summing to 8.3 min.", "r²SCAN+rVV10 single point with band energies, 4 runs (cell with vacuum): from 39 s (32 atoms, 16 k-points, bands at 20 k-points) to 4.6 min (96 atoms, 4 k-points, bands at 12 k-points) on 16 vCPUs (AMD EPYC), summing to 8.6 min.", "r²SCAN+rVV10 single point with band energies, 2 runs (8 atoms, bands at 1 k-point): 5 s (54 k-points) and 7 s (32 k-points) on 4 vCPUs (AMD EPYC).", "HSE06 single point with band energies (8 atoms, 54 k-points, bands at 1 k-point): 20 s on 16 vCPUs (AMD EPYC).", "HSE06 single point, 4 runs (cell with vacuum): from 30 s (24 atoms, 9 k-points) to 3.0 min (64 atoms, 2 k-points) on 16 vCPUs (AMD EPYC), summing to 7.0 min.", "Together these used 11 vCPU-hours.", "These runs were for 4 cuts of its faces together."]}}